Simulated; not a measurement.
{"formula": "Ni12CuB5", "space_group": "Immm", "property": "orbital make-up of the electronic states", "method": {"name": "r²SCAN, with Löwdin's projections of the states", "program": "our DFT code", "known_error": "In our tests on 61 crystals, our DFT code and VASP agreed within 0.05 eV on a centre and 1 point on a share nine times in ten, but another choice of orbitals often changes a share by 10 to 60% of itself, and typically moves a centre by 0.1 eV, or by 0.3 for an early metal's d and 0.7 for a metal's p."}, "notes": ["Our DFT code projects the states on free atoms' orbitals, made orthogonal by Löwdin's method, and our own script averages over energy, so counts and shares are approximate.", "A shell's centre is the mean energy of the middle 80% of its filled states, over all its element's atoms, and its marks are the means around their 10% and 90% points. Its count includes its share of the bonds, so a formally empty shell has one too.", "Energies are from the Fermi level, and states are counted down to −12 eV, or −17 for B 2p. A shell may have gaps between its marks, so its centre is a mean and needn't be a level. Weight in a distant band can pull a mark far out, and the centre too.", "Densities of states are of both spins, and are converged to about 5%, except beside narrow peaks and in dips. Those at the Fermi level are averaged over about 0.1 eV, so beside a steep edge they take in its tail.", "The rest of the states lies in shells that aren't named, such as most elements' outer s, or in no orbital, as between the atoms. Most metals' empty p shells aren't projected on, so their neighbours' counts and shares take in part of that weight."], "structure": {"cell": {"a": 6.61, "b": 6.631, "c": 7.435}, "sites": [["Ni", "8l", 0, 0.1874, 0.2733], ["Ni", "8m", 0.3095, 0, 0.1775], ["Ni", "8n", 0.2166, 0.3168, 0], ["Cu", "2a", 0, 0, 0], ["B", "2c", 0.5, 0.5, 0], ["B", "4h", 0, 0.3484, 0.5], ["B", "4j", 0.5, 0, 0.3801]], "relaxed_in": "r²SCAN", "starting_structure": "a calculated one from the Alexandria database"}, "values": {"filled_shells": {"Ni 3d": {"electrons_per_atom": 8.8, "centre_eV": -2.22, "lower_mark_eV": -4.5, "upper_mark_eV": -0.6}, "Cu 3d": {"electrons_per_atom": 9.7, "centre_eV": -2.95, "lower_mark_eV": -4.3, "upper_mark_eV": -1.0}, "B 2p": {"electrons_per_atom": 2.7, "centre_eV": -5.4, "lower_mark_eV": -8.9, "upper_mark_eV": -2.4}}, "states_at_the_fermi_level_per_eV_per_atom": 0.48, "mean_states_per_eV_per_atom_in_ranges_from_the_fermi_level": {"−1.5 to 0 eV": 1.48, "−0.3 to 0 eV": 0.54, "0 to 0.3 eV": 0.42, "0 to 1.5 eV": 0.39}, "shares_at_the_fermi_level_percent": {"Ni 3d": 77, "B 2p": 11, "Cu 3d": 2, "the rest": 10}, "states_at_the_fermi_level_per_eV_per_atom_of_its_element": {"Ni 3d": 0.55, "Cu 3d": 0.16, "B 2p": 0.19}}, "ground_state": {"method": "r²SCAN", "program": "our DFT code", "energy_above_hull_meV_per_atom": 50, "magnetic_order": "none"}, "notes_on_the_results": {"notes": ["Within 1.5 eV of the Fermi level the density of states, per eV and atom and averaged over about 0.1 eV, is highest (2.17) at −1.00 eV. Within 1.5 eV of the Fermi level it is lowest (0.29) at the upper end of that range."]}, "run_times": {"this_property": ["Our DFT code, r²SCAN single point with density of states (18 atoms, 8×8×8 k-mesh, 14×14×14 k-mesh for the density of states): 1.7 min on 16 vCPUs (Intel Xeon)."]}}